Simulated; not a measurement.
{"formula": "C9H6Br3F6N3O4S2", "space_group": "P-1", "property": "electric field gradients and quadrupole couplings", "method": {"name": "r²SCAN+rVV10", "program": "dft", "known_error": "In our tests on 74 crystals, 83 quadrupole couplings of various elements lay typically 10% from the measured ones, and within 25% four times in five, though small ones can be far off."}, "notes": ["The gradients are for atoms at rest. Vzz is the tensor's principal value of largest size. A coupling is the size of eQVzz/h, for the isotope's tabulated quadrupole moment Q (Stone, IAEA, INDC(NDS)-0833, 2021). A site's number counts its element's sites in the structure's order.", "Our tests had no ²H, and no ¹⁴N in a molecule. Where water or a CH₃, NH₃ or NH₄ group turns, a measured coupling is an average, and can be far smaller.", "The remaining notes are on the crystal's structure and ground state.", "In a crystal of molecules, the gap in r²SCAN+rVV10 was typically 35 to 45% narrower than by G₀W₀ in our tests."], "values": {"sites": {"C1": {"Vzz_1e21_V_per_m2": -3.55, "asymmetry": 0.05}, "C2": {"Vzz_1e21_V_per_m2": -1.42, "asymmetry": 0.77}, "C3": {"Vzz_1e21_V_per_m2": 2.59, "asymmetry": 0.37}, "C4": {"Vzz_1e21_V_per_m2": 4.51, "asymmetry": 0.06}, "C5": {"Vzz_1e21_V_per_m2": -3.51, "asymmetry": 0.04}, "C6": {"Vzz_1e21_V_per_m2": 3.96, "asymmetry": 0.53}, "C7": {"Vzz_1e21_V_per_m2": 2.51, "asymmetry": 0.31}, "C8": {"Vzz_1e21_V_per_m2": -1.99, "asymmetry": 0.32}, "C9": {"Vzz_1e21_V_per_m2": -2.68, "asymmetry": 0.34}, "H1": {"Vzz_1e21_V_per_m2": 2.66, "asymmetry": 0.08, "isotope": "2H", "quadrupole_coupling_size_MHz": 0.184, "highest_NQR_line_MHz": 0.142}, "H2": {"Vzz_1e21_V_per_m2": 2.69, "asymmetry": 0.08, "isotope": "2H", "quadrupole_coupling_size_MHz": 0.186, "highest_NQR_line_MHz": 0.143}, "H3": {"Vzz_1e21_V_per_m2": 2.74, "asymmetry": 0.09, "isotope": "2H", "quadrupole_coupling_size_MHz": 0.19, "highest_NQR_line_MHz": 0.146}, "H4": {"Vzz_1e21_V_per_m2": 2.74, "asymmetry": 0.1, "isotope": "2H", "quadrupole_coupling_size_MHz": 0.189, "highest_NQR_line_MHz": 0.147}, "H5": {"Vzz_1e21_V_per_m2": 2.65, "asymmetry": 0.08, "isotope": "2H", "quadrupole_coupling_size_MHz": 0.183, "highest_NQR_line_MHz": 0.141}, "H6": {"Vzz_1e21_V_per_m2": 3.04, "asymmetry": 0.01, "isotope": "2H", "quadrupole_coupling_size_MHz": 0.21, "highest_NQR_line_MHz": 0.158}, "O1": {"Vzz_1e21_V_per_m2": 11.5, "asymmetry": 0.17, "isotope": "17O", "quadrupole_coupling_size_MHz": 7.1, "highest_NQR_line_MHz": 2.12}, "O2": {"Vzz_1e21_V_per_m2": 11.8, "asymmetry": 0.19, "isotope": "17O", "quadrupole_coupling_size_MHz": 7.29, "highest_NQR_line_MHz": 2.17}, "O3": {"Vzz_1e21_V_per_m2": 11.3, "asymmetry": 0.22, "isotope": "17O", "quadrupole_coupling_size_MHz": 6.98, "highest_NQR_line_MHz": 2.07}, "O4": {"Vzz_1e21_V_per_m2": 11.9, "asymmetry": 0.19, "isotope": "17O", "quadrupole_coupling_size_MHz": 7.35, "highest_NQR_line_MHz": 2.19}, "N1": {"Vzz_1e21_V_per_m2": -5.55, "asymmetry": 0.25, "isotope": "14N", "quadrupole_coupling_size_MHz": 2.74, "highest_NQR_line_MHz": 2.23}, "N2": {"Vzz_1e21_V_per_m2": 8.35, "asymmetry": 0.36, "isotope": "14N", "quadrupole_coupling_size_MHz": 4.12, "highest_NQR_line_MHz": 3.47}, "N3": {"Vzz_1e21_V_per_m2": -6.33, "asymmetry": 0.11, "isotope": "14N", "quadrupole_coupling_size_MHz": 3.13, "highest_NQR_line_MHz": 2.43}, "S1": {"Vzz_1e21_V_per_m2": -2.34, "asymmetry": 0.59, "isotope": "33S", "quadrupole_coupling_size_MHz": 3.92, "highest_NQR_line_MHz": 2.07}, "S2": {"Vzz_1e21_V_per_m2": -2.58, "asymmetry": 0.64, "isotope": "33S", "quadrupole_coupling_size_MHz": 4.33, "highest_NQR_line_MHz": 2.31}, "Br1": {"Vzz_1e21_V_per_m2": 88.7, "asymmetry": 0.09, "Vzz_axis": "towards a neighbouring C", "isotope": "79Br", "quadrupole_coupling_size_MHz": 662, "highest_NQR_line_MHz": 332}, "Br2": {"Vzz_1e21_V_per_m2": 86.7, "asymmetry": 0.06, "Vzz_axis": "towards a neighbouring C", "isotope": "79Br", "quadrupole_coupling_size_MHz": 648, "highest_NQR_line_MHz": 324}, "Br3": {"Vzz_1e21_V_per_m2": 86.5, "asymmetry": 0.03, "Vzz_axis": "towards a neighbouring C", "isotope": "79Br", "quadrupole_coupling_size_MHz": 646, "highest_NQR_line_MHz": 323}, "F1": {"Vzz_1e21_V_per_m2": 27.3, "asymmetry": 0.03}, "F2": {"Vzz_1e21_V_per_m2": 27.3, "asymmetry": 0.02}, "F3": {"Vzz_1e21_V_per_m2": 27.4, "asymmetry": 0.01}, "F4": {"Vzz_1e21_V_per_m2": 27.5, "asymmetry": 0.01}, "F5": {"Vzz_1e21_V_per_m2": 27.3, "asymmetry": 0.02}, "F6": {"Vzz_1e21_V_per_m2": 27.4, "asymmetry": 0.01}}}, "structure": {"cell": {"a": 7.445, "b": 8.473, "c": 15.821, "alpha": 75.03, "beta": 88.41, "gamma": 66.32}, "sites": [["C", "2i", 0.0029, 0.1753, 0.1115], ["C", "2i", 0.0016, 0.6743, 0.218], ["C", "2i", 0.1516, 0.6246, 0.3462], ["C", "2i", 0.2175, 0.2131, 0.6688], ["C", "2i", 0.2813, 0.0562, 0.4218], ["C", "2i", 0.2888, 0.5219, 0.1386], ["C", "2i", 0.2911, 0.5522, 0.2935], ["C", "2i", 0.3606, 0.6435, 0.0813], ["C", "2i", 0.4196, 0.7388, 0.0293], ["H", "2i", 0.1803, 0.5023, 0.1025], ["H", "2i", 0.227, 0.0894, 0.6567], ["H", "2i", 0.2269, 0.3045, 0.608], ["H", "2i", 0.3342, 0.1867, 0.7171], ["H", "2i", 0.4074, 0.3902, 0.1654], ["H", "2i", 0.4696, 0.8223, 0.9809], ["O", "2i", 0.0236, 0.9401, 0.6588], ["O", "2i", 0.0312, 0.6533, 0.6448], ["O", "2i", 0.272, 0.9023, 0.2248], ["O", "2i", 0.3702, 0.1274, 0.1266], ["N", "2i", 0.0285, 0.2983, 0.7022], ["N", "2i", 0.1784, 0.2139, 0.2479], ["N", "2i", 0.1949, 0.5843, 0.2136], ["S", "2i", 0.0739, 0.1776, 0.3352], ["S", "2i", 0.2327, 0.0866, 0.1844], ["Br", "2i", 0.194, 0.2705, 0.8667], ["Br", "2i", 0.1788, 0.625, 0.4612], ["Br", "2i", 0.4395, 0.5541, 0.6848], ["F", "2i", 0.0376, 0.6568, 0.9359], ["F", "2i", 0.0296, 0.0728, 0.0573], ["F", "2i", 0.1501, 0.825, 0.8429], ["F", "2i", 0.212, 0.0115, 0.4985], ["F", "2i", 0.3742, 0.1595, 0.4276], ["F", "2i", 0.4102, 0.908, 0.4038]], "relaxed_in": "r²SCAN+rVV10", "starting_structure": "a measured one from the Crystallography Open Database"}, "ground_state": {"method": "r²SCAN+rVV10", "program": "dft", "energy_above_hull_meV_per_atom": 360, "magnetic_order": "none"}, "notes_on_the_results": {"notes": ["By Löwdin's projections, Br1's p orbital along the axis of Vzz holds 1.10 electrons, and the two across it 1.91 each on average; Br2's p orbital along the axis of Vzz holds 1.11 electrons, and the two across it 1.93 each on average; Br3's p orbital along the axis of Vzz holds 1.10 electrons, and the two across it 1.92 each on average. These counts move charge from anions to cations, so they compare only between sites with like neighbours, and to about 0.03 electron. In our tests such counts followed large changes of a gradient, but not always those of about 10%."]}, "run_times": {"this_property": ["r²SCAN+rVV10 single point with electric field gradients (66 atoms, 60 k-points): 76 s on 16 vCPUs (Intel Xeon).", "r²SCAN+rVV10 single point (66 atoms, 60 k-points): 1.9 min on 16 vCPUs (Intel Xeon).", "Together these used 51 vCPU-minutes."]}}